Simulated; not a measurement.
{"formula": "Rb4HBr2Cl", "space_group": "P2/m", "property": "Bader charges", "method": {"name": "r²SCAN+rVV10, with Bader's analysis of the density", "program": "our DFT code", "known_error": "In our tests on over 100 crystals, our DFT code's and VASP's mean charges of an element differed by 0.01 e in the median, and by about 0.3 e at most, in perchlorates, where our DFT code's match a calculation with all the electrons."}, "notes": ["A Bader charge is not an oxidation state: in a salt it's usually smaller, and in an alloy it also counts how the atoms share the space.", "Our own script averages the atoms' charges, and gives any maximum of the density on a bond between two like atoms of a non-metal or metalloid to those atoms.", "The remaining notes are on the crystal's structure and ground state.", "The gap in r²SCAN+rVV10 is typically 20 to 30% too narrow, by our tests."], "structure": {"cell": {"a": 8.068, "b": 4.657, "c": 8.094, "beta": 109.32}, "sites": [["Rb", "2m", 0.2473, 0, 0.7692], ["Rb", "2n", 0.2347, 0.5, 0.2268], ["H", "1a", 0, 0, 0], ["Br", "1f", 0, 0.5, 0.5], ["Br", "1g", 0.5, 0, 0.5], ["Cl", "1e", 0.5, 0.5, 0]], "relaxed_in": "r²SCAN+rVV10", "starting_structure": "a calculated one from the Alexandria database"}, "values": {"mean_charges_e": {"Rb": 0.83, "H": -0.79, "Br": -0.83, "Cl": -0.85}, "mean_basin_volumes_Å3": {"Rb": 30.4, "H": 26.6, "Br": 47.7, "Cl": 39.4}}, "ground_state": {"method": "r²SCAN+rVV10", "program": "our DFT code", "energy_above_hull_meV_per_atom": 20, "magnetic_order": "none"}, "run_times": {"this_property": ["Our DFT code, r²SCAN+rVV10 single point with Bader charges (8 atoms, 128 k-points): 20 s on 4 vCPUs (Intel Xeon)."]}}